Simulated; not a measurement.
{"formula": "Ti2MnAl3", "space_group": "P6_3/mmc", "property": "Bader charges", "method": {"name": "r²SCAN, with Bader's analysis of the density", "program": "our DFT code", "known_error": "In our tests on over 100 crystals, our DFT code's and VASP's mean charges of an element differed by 0.01 e in the median, and by about 0.3 e at most, in perchlorates, where our DFT code's match a calculation with all the electrons."}, "notes": ["Sites are numbered by element in the order of the structure's list, and are given only where an element's atoms differ by 0.05 e or more.", "A range is over the atoms of one site, which the magnetic order or its distortion makes unlike.", "A Bader charge is not an oxidation state: in a salt it's usually smaller, and in an alloy it also counts how the atoms share the space.", "Our own script averages the atoms' charges, and gives any maximum of the density on a bond between two like atoms of a non-metal or metalloid to those atoms.", "Electrons between the atoms, as in an electride, count as an atom's unless the density has a maximum there.", "The remaining notes are on the crystal's structure and ground state.", "r²SCAN can give a metal moments that are too large, or that the real one lacks, and can choose the wrong order."], "caution": "The crystal's structure or ground state is in some doubt; see the notes after the results.", "values": {"mean_charges_e": {"Ti": 1.05, "Mn": -1.7, "Al": -0.13}, "charges_of_unlike_sites_e": {"Al": {"from": -0.16, "to": -0.09}}, "mean_basin_volumes_Å3": {"Ti": 13.0, "Mn": 21.2, "Al": 15.5}}, "structure": {"cell": {"a": 5.125, "c": 8.225}, "sites": [["Ti", "4f", "1/3", "2/3", 0.0576], ["Mn", "2a", 0, 0, 0], ["Al", "6h", 0.8311, 0.6622, 0.25]], "relaxed_in": "r²SCAN", "starting_structure": "a calculated one from the Alexandria database"}, "ground_state": {"method": "r²SCAN", "program": "our DFT code", "energy_above_hull_meV_per_atom": 29, "magnetic_order": "antiferromagnetic"}, "notes_on_the_results": {"notes": ["The remaining notes are on the crystal's structure and ground state.", "In its magnetic order, a distortion shifts atoms by up to 0.05 Å, which is averaged out in the structure that is given."]}, "run_times": {"this_property": ["Our DFT code, r²SCAN single point with Bader charges (24 atoms, 224 k-points, spin-polarised): 51 s on 16 vCPUs (AMD EPYC)."]}}